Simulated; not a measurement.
{"reaction": "Ru(C6H6)(chd) → Ru(chd) + C6H6", "what": "Loss of C6H6 from (benzene)(1,3-cyclohexadiene)ruthenium as a neutral molecule, in the gas", "ligands": {"C6H6": "benzene", "chd": "1,3-cyclohexadiene"}, "about": "Each species is calculated as one uncharged molecule in vacuum, in its lowest form found, whatever its form in a real solid, liquid or vapour. Molecules are chosen to fill series, and some have never been made.", "series": ["Loss of C6H6 from Ru(C6H6)Z (Z neutral) as a neutral molecule, in the gas"], "method": {"program": "The DFT code, in Gaussian basis sets, with all electrons and scalar relativity (X2C).", "structures": "Shapes, conformers and spins were searched with the learned potential OrbMol-v2. The lowest few of each spin were then relaxed in PBE0-D3(BJ), which also gave the harmonic vibrations. That used x2c-TZVPPall on C and H, and the energies' basis on other atoms.", "energies": "Single points on those structures, each with a search for lower electronic states, in x2c-TZVPPall (quadruple zeta from K on) with added diffuse functions, and with no counterpoise correction. Open shells are unrestricted, and so is a singlet where that lowers it. Each species has the spin that is lowest in ωB97M-V, which is the main method. ωB97M(2) is a double hybrid. Its second-order term can fail badly for a partly filled d shell, above all in the first row.", "CCSD(T)": "On restricted Hartree–Fock orbitals, in x2c-TZVPPall, plus MP2's change on going to x2c-QZVPPall with added diffuse functions. Hf to Hg instead have cc-pwCVTZ-PP and cc-pwCVQZ-PP, with core potentials. The valence is correlated, with any shells just under it, and the rest is frozen. It isn't extrapolated to a complete basis.", "thermal_terms": "An ideal gas at 1 bar, of rigid rotors with PBE0-D3(BJ)'s unscaled harmonic vibrations. The entropy of modes under about 100 cm⁻¹ is damped by Grimme's formula. Only one conformer counts, so entropies and free energies of floppy molecules are rough. All the methods share these terms, and the spin–orbit shift.", "charges_and_bond_orders": "Intrinsic charges and spin populations come from the DFT code's own form of intrinsic atomic orbitals, and bond orders are Wiberg–Mayer indices in similar orbitals.", "spin_orbit_coupling": "Its shift is that of self-consistent two-component PBE0, in a triple-zeta basis with spin–orbit core potentials on heavy atoms. A light degenerate radical has its first-order lowering instead, and a free F, Cl or Br atom has its hydride's shift plus that lowering (an atom's from the DFT code's built-in PBE atom)."}, "check_against_measurements": "This reaction counts as unchecked, as the check had too few cases like it. On 25 measured binding enthalpies of neutral ligands (mostly CO on transition metals, and amines and ethers on group 13), ωB97M-V is off by a mean of 13 kJ/mol (12%), and misses the marks that were set beforehand.", "check_of_the_search": "Of 139 random reactions that were searched again, with 2.5 times the effort and other random starts, 0 of 263 species and 2 of 32 saddles came out over 4 kJ/mol lower. The largest fall in a barrier was 41 kJ/mol (13%). The reaction enthalpies moved by a mean of 0.1 kJ/mol (0.04%). That leaves out 1 whose repeat hadn't ended.", "doubts": ["Some of these results are doubtful; see the notes after them."], "products_less_reactants": {"enthalpy_at_298_K_kJ_per_mol": {"ωB97M-V": 298.6, "PBE0-D3(BJ)": 298.7, "r²SCAN-D4": 307.2, "ωB97M(2)": 354.4, "CCSD(T)": 331.3}, "agreement": "The 5 values agree on its sign. They span 56 kJ/mol, or 19% of ωB97M-V's.", "its_parts_kJ_per_mol": {"ωB97M-V electronic energy": 305.0, "spin–orbit shift": -0.4, "PBE0-D3(BJ) zero-point energy": -7.1, "heating to 298 K": 1.1}, "PBE0-D3(BJ)_entropy_at_298_K_J_per_mol_K": 175, "ωB97M-V_Gibbs_energy_at_1_bar_kJ_per_mol": {"298 K": 246, "500 K": 210, "700 K": 175}, "D3(BJ)_dispersion's_part_of_PBE0's_value_kJ_per_mol": 18.9}, "the_broken_bond_in_PBE0-D3(BJ)": {"ligand": "C6H6", "binds": "by 6 of its 6 possible donor atoms", "distances_Å": {"Ru–C": [2.197, 2.197, 2.199, 2.201, 2.224, 2.226]}, "sum_of_those_bonds'_orders": 1.86, "ligand's_intrinsic_charge_e": -0.19, "ligand's_Bader_charge_e": -0.21, "electronic_energy_to_part_the_unrelaxed_fragments_kJ_per_mol": 335, "their_relaxation_afterwards_kJ_per_mol": {"the rest": -16, "the ligand": -12}}, "ceilings_on_the_rate": {"method": "A rough ceiling, as no path was searched: the equilibrium constant, times the rate at which the two products would rejoin if every collision of hard spheres 5 Å across did so, and at most kT/h. A barrier to rejoining, a change of spin or the need to line up makes the real rate lower, perhaps by powers of ten. It's the forward rate alone, in the high-pressure limit, so a small molecule at a reactor's pressure can be far slower, and a surface far faster. The rates aren't checked against measurements, and an error of 10 kJ/mol changes one 8-fold at 300 °C. The methods share their entropies, whose error can be tenfold too, and isn't in the spread.", "200 °C": {"log10_of_the_rate_per_s": {"ωB97M-V": -14.0, "PBE0-D3(BJ)": -14.0, "r²SCAN-D4": -15.0, "ωB97M(2)": -20.2, "CCSD(T)": -17.6}, "spread_across_methods_in_powers_of_ten": 6.2, "in_ωB97M-V": {"set_by": "the products' parting", "ΔH_kJ_per_mol": 296, "log10_of_the_prefactor_of_exp(−ΔH/RT)_per_s": 18.7}}, "300 °C": {"log10_of_the_rate_per_s": {"ωB97M-V": -8.3, "PBE0-D3(BJ)": -8.3, "r²SCAN-D4": -9.1, "ωB97M(2)": -13.4, "CCSD(T)": -11.3}, "spread_across_methods_in_powers_of_ten": 5.1, "in_ωB97M-V": {"set_by": "the products' parting", "ΔH_kJ_per_mol": 295, "log10_of_the_prefactor_of_exp(−ΔH/RT)_per_s": 18.5}}, "400 °C": {"log10_of_the_rate_per_s": {"ωB97M-V": -4.3, "PBE0-D3(BJ)": -4.3, "r²SCAN-D4": -5.0, "ωB97M(2)": -8.6, "CCSD(T)": -6.8}, "spread_across_methods_in_powers_of_ten": 4.3, "in_ωB97M-V": {"set_by": "the products' parting", "ΔH_kJ_per_mol": 293, "log10_of_the_prefactor_of_exp(−ΔH/RT)_per_s": 18.4}}}, "species": [{"species": "Ru(C6H6)(chd)", "name": "(benzene)(1,3-cyclohexadiene)ruthenium", "formula": "C12H14Ru", "spin": "singlet", "spins_tried": ["singlet", "triplet"], "starts_relaxed": {"by the learned potential": 38, "by DFT, until clearly higher": 4}, "in_PBE0-D3(BJ)": {"bonds_to_the_centre": [{"ligand": "C6H6", "count": 1, "binds": "by 6 of its 6 possible donor atoms", "distances_Å": {"Ru–C": [2.197, 2.197, 2.199, 2.201, 2.224, 2.226]}, "sum_of_those_bonds'_orders": 1.86, "ligand's_intrinsic_charge_e": -0.19}, {"ligand": "chd", "count": 1, "binds": "by 4 of its 4 possible donor atoms", "distances_Å": {"Ru–C": [2.12, 2.12, 2.149, 2.149]}, "sum_of_those_bonds'_orders": 1.97, "ligand's_intrinsic_charge_e": -0.4}], "angles_degrees": {"C6H6–Ru–chd": [176]}, "centre's_charge_e": {"intrinsic": 0.58, "Bader": 0.62}, "dipole_moment_D": 1.79, "highest_filled_level_eV": -5.39, "orbital_gap_eV": 5.12, "zero_point_energy_kJ_per_mol": 597.6, "entropy_at_298_K_J_per_mol_K": 427, "strongest_harmonic_infrared_bands_[cm⁻¹,km/mol]": [[805, 32], [3002, 30], [3018, 152], [3083, 39], [3132, 57]], "atoms_Å": "Ru 0.000 0.000 0.000; C 0.568 -1.933 -0.876; C 1.106 -1.852 0.431; C 0.231 -1.579 1.510; C -1.150 -1.398 1.295; C -1.666 -1.438 -0.022; C -0.811 -1.752 -1.104; H 1.231 -2.090 -1.716; H 2.166 -1.975 0.599; H 0.634 -1.464 2.507; H -1.798 -1.155 2.126; H -2.718 -1.253 -0.198; H -1.199 -1.780 -2.114; C 2.173 2.000 -0.783; C 1.973 2.219 0.716; C 0.612 1.716 1.139; C -0.544 2.018 0.355; C -0.358 1.814 -1.037; C 0.947 1.346 -1.381; H 3.040 1.361 -0.966; H 2.379 2.949 -1.295; H 2.078 3.281 0.974; H 2.740 1.690 1.286; H 0.456 1.677 2.215; H -1.511 2.273 0.771; H -1.175 1.905 -1.743; H 1.071 0.999 -2.404"}}, {"species": "Ru(chd)", "name": "(1,3-cyclohexadiene)ruthenium", "formula": "C6H8Ru", "spin": "singlet", "spins_tried": ["singlet", "triplet", "quintet"], "starts_relaxed": {"by the learned potential": 54, "by DFT, until clearly higher": 3}, "in_PBE0-D3(BJ)": {"bonds_to_the_centre": [{"ligand": "chd", "count": 1, "binds": "by 4 of its 4 possible donor atoms", "distances_Å": {"Ru–C": [2.034, 2.034, 2.064, 2.064]}, "sum_of_those_bonds'_orders": 2.75, "ligand's_intrinsic_charge_e": -0.24}], "centre's_charge_e": {"intrinsic": 0.24, "Bader": 0.33}, "dipole_moment_D": 2.03, "highest_filled_level_eV": -4.69, "orbital_gap_eV": 3.27, "zero_point_energy_kJ_per_mol": 325.4, "entropy_at_298_K_J_per_mol_K": 334, "strongest_harmonic_infrared_bands_[cm⁻¹,km/mol]": [[3007, 29], [3022, 99], [3080, 37], [3104, 58], [3177, 22]], "atoms_Å": "Ru 0.000 0.000 0.000; C 2.255 0.757 -1.759; C 1.434 2.042 -1.589; C 0.570 1.952 -0.350; C 1.118 1.454 0.880; C 1.884 0.257 0.722; C 1.953 -0.209 -0.634; H 3.330 0.975 -1.790; H 2.015 0.276 -2.711; H 2.085 2.924 -1.532; H 0.789 2.198 -2.458; H -0.175 2.741 -0.253; H 0.890 1.856 1.861; H 2.263 -0.291 1.579; H 2.354 -1.213 -0.773"}}, {"species": "C6H6", "name": "benzene", "formula": "C6H6", "smiles": "c1ccccc1", "spin": "singlet"}], "notes_on_the_results": {"doubts": ["ωB97M-V's reaction energy is 33 kJ/mol below CCSD(T)'s 338 (both electronic), so the main value is unsure.", "The reaction energy by ωB97M(2) lies 47 kJ/mol outside the range of ωB97M-V, PBE0-D3(BJ) and r²SCAN-D4. Either side may be wrong, as where one determinant describes a species badly."]}, "run_times": ["search over shapes, conformers and spins, with the learned potential OrbMol-v2, 3 runs (12 to 27 atoms): 19 to 251 s each on 4 vCPUs (AMD EPYC).", "PBE0-D3(BJ) relaxations and vibrations, in the DFT code (27 atoms): 400 s on 16 vCPUs (AMD EPYC).", "single points in four functionals, with PBE0's charges and bond orders, in the DFT code (27 atoms): 173 s on 16 vCPUs (AMD EPYC).", "PBE0-D3(BJ) relaxations and vibrations, in the DFT code (15 atoms): 319 s on 8 vCPUs (AMD EPYC).", "single points in four functionals, with PBE0's charges and bond orders, in the DFT code (15 atoms): 548 s on 8 vCPUs (AMD EPYC).", "PBE0-D3(BJ) relaxations and vibrations, in the DFT code (12 atoms): 37 s on 4 vCPUs (AMD EPYC).", "single points in four functionals, with PBE0's charges and bond orders, in the DFT code (12 atoms): 59 s on 4 vCPUs (AMD EPYC).", "PBE0 single points without and with spin–orbit coupling, in the DFT code (27 atoms): 25 s on 8 vCPUs (AMD EPYC).", "CCSD(T) in a triple-zeta basis, and MP2 in a quadruple-zeta one, in the DFT code (27 atoms): 59 s on one H200.", "PBE0 single points without and with spin–orbit coupling, in the DFT code, 2 runs (12 to 15 atoms): 6 to 37 s each on 4 vCPUs (AMD EPYC).", "CCSD(T) in a triple-zeta basis, and MP2 in a quadruple-zeta one, in the DFT code, 2 runs (12 to 15 atoms): 21 to 251 s each on 16 vCPUs (AMD EPYC).", "PBE0-D3(BJ) single points of the two unrelaxed fragments, in the DFT code (15 atoms): 32 s on 8 vCPUs (AMD EPYC)."]}